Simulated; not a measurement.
{"formula": "Ag5Ga2Al2", "space_group": "C2/m", "property": "optical response and colour of a metal", "method": {"name": "r²SCAN", "program": "dft", "known_error": "In our tests on 21 metals, its reflectance near 633 nm missed the measured one by 4 percentage points in the median, but by 19 to 28 in copper, TiN and AuAl₂, and in an earlier test by 38 in VN."}, "notes": ["The spectrum is that of independent particles, without local fields or spin–orbit coupling. The free electrons' damping isn't calculated, but taken as 0.1 eV. The transitions between bands are smeared by 0.1 eV, and their lifetimes, which would smooth peaks and dips, are left out.", "A reflectance is a flat surface's at normal incidence, and the colour is that of its mirror reflection in daylight. They and ε are means over polarisations. The film is free-standing and has that mean ε, and the sunlight is AM1.5G. The sphere is far smaller than the wavelength, and a value for a range is a mean over photon energy.", "r²SCAN puts the filled d bands of Ag too high, so any transitions from them begin too low, in a true metal by some tenths of an eV.", "The lowest plasmon is taken as the first energy at which ε₁ rises through zero with an ε₂ under 2, or under 5 if that zero is sharp. The strongest peak of energy loss can lie far higher. Over 8 eV ε₁ often grazes zero, so the plasmon can be many eV wide, and another zero could have counted. Its energy hasn't been tested against measurement."], "values": {"unscreened_plasma_energy_of_free_electrons_eV": 6.36, "least_unscreened_plasma_energy_over_polarisations_eV": 5.69, "polarisation_of_plasmon_and_onset": "in the direction in which the crystal conducts best", "lowest_plasmon_eV": 11.25, "interband_onset_eV": null, "reflectance_percent": {"450 nm": 76, "550 nm": 76, "633 nm": 75, "650 nm": 75}, "permittivity_at_633_nm": {"ε1": -20, "ε2": 23}, "interband_ε2": {"0.5 eV": 109, "0.75 eV": 79, "1 eV": 58, "1.25 eV": 42, "1.5 eV": 35, "2 eV": 22, "3 eV": 9.4, "5 eV": 3.2}, "plasmonic_quality_−ε1/ε2_at_633_nm": 0.87, "colour_CIELAB": {"L*": 90, "a*": -1, "b*": 0, "C*": 1}, "sunlight_absorbed_by_an_opaque_piece_percent": 22, "daylight_through_a_10_nm_film_percent": 17, "width_of_hyperbolic_range_eV": 0.0, "absorption_of_a_small_sphere_in_water_um2_per_um3": {"400 to 700 nm": 9.4, "700 to 1350 nm": 2.6}, "mean_interband_ε2_from_800_to_2500_nm": 61}, "structure": {"cell": {"a": 14.082, "b": 2.946, "c": 7.581, "beta": 103.48}, "sites": [["Ag", "2a", 0, 0, 0], ["Ag", "4i", 0.1485, 0, 0.535], ["Ag", "4i", 0.3382, 0, 0.7838], ["Ga", "4i", 0.1722, 0, 0.9009], ["Al", "4i", 0.4882, 0, 0.3151]], "relaxed_in": "r²SCAN", "starting_structure": "a calculated one from the Alexandria database"}, "ground_state": {"method": "r²SCAN", "program": "dft", "energy_above_hull_meV_per_atom": 89, "magnetic_order": "none"}, "notes_on_the_results": {"notes": ["The free electrons' plasma energy is 6.36 eV (7.0 at 41° from a, 6.4 along b and 5.7 at 28° from c). The plasmon is given for light polarised in the direction in which the crystal conducts best. With the transitions between bands, the lowest plasmon lies at 11.25 eV, where that polarisation's ε₁ rises through zero and ε₂, with the free electrons' part, is 1.3.", "For light polarised in the direction in which the crystal conducts best, the ε₂ of the transitions between bands is already over 1 at 0.3 eV, the lowest energy that is looked at, so no onset is given. A clear window, in which it stays under 1 just above the plasmon, is looked for only where the plasmon lies under 5 eV.", "At 633 nm, by axis, ε is −30 + 19i along b, −21 + 24i at 50° from a and −9.7 + 26i at 37° from c. Depending on the polarisation, the reflectance runs from 67 to 83%, a contrast of 16 points.", "The absorption of a small sphere of it in water has no strong, clear peak between 0.5 and 5 eV, but rises to 163 μm² per μm³ by 5 eV. The sphere's plasmon needs ε₁ near −3.5 and a small ε₂."]}, "run_times": {"this_property": ["r²SCAN single point with independent-particle optics (9 atoms, 450 k-points, 225-point k-mesh for the optics, 111 bands, k·p interpolation between the k-points): 38 s on 16 vCPUs (AMD EPYC)."]}}